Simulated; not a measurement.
{"formula": "YAg3", "space_group": "Pm-3n", "property": "orbital make-up of the electronic states", "method": {"name": "r²SCAN, with Löwdin's projections of the states", "program": "our DFT code", "known_error": "In our tests on 61 crystals, our DFT code and VASP agreed within 0.05 eV on a centre and 1 point on a share nine times in ten, but another choice of orbitals often changes a share by 10 to 60% of itself, and typically moves a centre by 0.1 eV, or by 0.3 for an early metal's d and 0.7 for a metal's p."}, "notes": ["Our DFT code projects the states on free atoms' orbitals, made orthogonal by Löwdin's method, and our own script averages over energy, so counts and shares are approximate.", "A shell's centre is the mean energy of the middle 80% of its filled states, over all its element's atoms, and its marks are the means around their 10% and 90% points. Its count includes its share of the bonds, so a formally empty shell has one too.", "Energies are from the Fermi level, and states are counted down to −12 eV, or −17 for Y 4d. A shell may have gaps between its marks, so its centre is a mean and needn't be a level. Weight in a distant band can pull a mark far out, and the centre too.", "Densities of states are of both spins, and are converged to about 5%, except beside narrow peaks and in dips. Those at the Fermi level are averaged over about 0.1 eV, so beside a steep edge they take in its tail.", "The d shell of Y is wide enough to take in part of the neighbours' states, so its weight in the filled states and at the Fermi level can be too high."], "caution": "Some of these results are doubtful; see the notes after them.", "values": {"filled_shells": {"Y 4d": {"electrons_per_atom": 2.4, "centre_eV": -2.54, "lower_mark_eV": -6.0, "upper_mark_eV": -0.6}, "Ag 4d": {"electrons_per_atom": 9.8, "centre_eV": -5.36, "lower_mark_eV": -6.3, "upper_mark_eV": -4.4}}, "states_at_the_fermi_level_per_eV_per_atom": 0.052, "mean_states_per_eV_per_atom_in_ranges_from_the_fermi_level": {"−1.5 to 0 eV": 0.33, "−0.3 to 0 eV": 0.059, "0 to 0.3 eV": 0.05, "0 to 1.5 eV": 0.48}, "shares_at_the_fermi_level_percent": {"Y 4d": 25, "Ag 4d": 9, "the rest": 67}, "states_at_the_fermi_level_per_eV_per_atom_of_its_element": {"Y 4d": 0.051, "Ag 4d": 0.006}}, "structure": {"cell": {"a": 5.43}, "sites": [["Y", "2a", 0, 0, 0], ["Ag", "6c", 0.25, 0, 0.5]], "relaxed_in": "r²SCAN", "starting_structure": "a calculated one from the Alexandria database"}, "ground_state": {"method": "r²SCAN", "program": "our DFT code", "energy_above_hull_meV_per_atom": 29, "magnetic_order": "none"}, "notes_on_the_results": {"notes": ["Within 1.5 eV of the Fermi level the density of states, per eV and atom and averaged over about 0.1 eV, is highest (1.02) at +0.90 eV. Within 1.5 eV of the Fermi level it is lowest (0.049) at +0.15 eV.", "The rest of the states lies in shells that aren't named, such as most elements' outer s, or in no orbital, as between the atoms. At the Fermi level it is so large that the named shells are a poor description. Most metals' empty p shells aren't projected on, so their neighbours' counts and shares take in part of that weight.", "The remaining notes are on the crystal's structure and ground state.", "Another structure of this formula, one built by analogy with a form of YAu₃, in space group Pmmn, lies 17 meV per atom below the crystal."]}, "run_times": {"this_property": ["Our DFT code, r²SCAN single point with density of states (8 atoms, 7×7×7 k-mesh, 12×12×12 k-mesh for the density of states): 35 s on 4 vCPUs (Intel Xeon)."]}}